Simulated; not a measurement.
{"formula": "CaBe13", "space_group": "Fm-3c", "property": "surface energy and work function", "of": {"face": "(1 1 1)", "terminations": ["3 Be, with Be at 0.38 Å beneath it as cut", "3 Be, with Ca at 0.23 Å beneath it as cut"]}, "method": {"name": "r²SCAN on a slab", "program": "dft", "known_error": "In our r²SCAN tests, work functions were 0.2 eV too low on average and up to 0.7 (37 faces of 16 crystals), and five elements' mean surface energies within 21% of measurement; compounds' are untested."}, "notes": ["The surface stress is rough: in our test on one face of a metal, it went from 0.8 to 1.9 N/m with the mesh and the thickness.", "The cut breaks 52.8 Be–Be (2.14 to 2.29 Å) and 26.4 Ca–Be (3.02 Å) bonds per nm², for the two new faces together.", "The slab's two sides differ, so its energy and stress are their means, and any pair of numbers is in the order of the terminations.", "The slab is bare and stoichiometric. A learned potential (PET-OMat) chose its cut and starting positions, from which r²SCAN relaxed it, with its middle held. A reconstruction may have been missed, and no other thickness was tried."], "structure": {"cell": {"a": 10.247}, "sites": [["Ca", "8a", 0.25, 0.25, 0.25], ["Be", "8b", 0, 0, 0], ["Be", "96i", 0, 0.1119, 0.1766]], "relaxed_in": "r²SCAN", "starting_structure": "a calculated one from the Materials Project", "slab": {"atoms": 56, "thickness_A": 11.8, "surface_cell": {"a": 7.25, "b": 7.25, "gamma": 120.0}}}, "values": {"mean_surface_energy_J_per_m2": 2.43, "work_function_eV": [4.62, 3.89], "mean_tensile_surface_stress_averaged_over_directions_N_per_m": 0.9, "outer_atoms_move_out_from_slab_middle_A": [{"Be": -0.14}, {"Be": -0.1}]}, "ground_state": {"method": "r²SCAN", "program": "dft", "energy_above_hull_meV_per_atom": 0, "magnetic_order": "none"}, "notes_on_the_results": {"notes": ["Another cut of this face gives 2.41 J/m², as the mean of its two sides.", "Another cut of this face gives 2.42 J/m²."]}, "run_times": {"this_property": ["The learned potential PET-OMat, first guess at the structure, which DFT may not use (28 atoms): 9 s on 4 vCPUs (Intel Xeon).", "The learned potential PET-OMat, screening and relaxations of candidate slabs, 4 runs: from 90 s (at most 112 atoms, 1 face) to 6.0 min (at most 200 atoms, 5 faces) on 16 vCPUs (AMD EPYC), summing to 15 min.", "r²SCAN relaxation in a fixed cell, 7 runs (cell with vacuum): from 15 s (56 atoms, 25 k-points, 4 steps) to 2.0 min (112 atoms, 15 k-points, 5 steps) on 16 vCPUs, summing to 6.8 min.", "r²SCAN single point, 11 runs: from 13 s (28 atoms, 704 k-points) to 4.5 min (112 atoms, 40 k-points, cell with vacuum) on 16 vCPUs, summing to 14 min.", "Together these used 9.7 vCPU-hours.", "These runs were for 7 cuts of its faces together."]}}